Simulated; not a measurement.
{"series": "the O vacancy in a stack of Al₂O₃ on GaN(0001), by its depth at interface 2, the N face, (000-1), of GaN under Al₂O₃", "what_changes": "its depth, and with it the local bonds and strain, and the potential of any built-in field, which in a glass is an accident of this small cell", "about": "These values are gathered from the members' own records, and the series may have further members that aren't given here. A pair of members is compared in the methods that have both. The methods disagree on it if two put it in opposite orders, each by more than any stated margin, and it's otherwise too close to tell if one is within that margin. Signs are counted likewise. A percentage is null where the mean size is within the margin. Agreement between methods doesn't show that they're right.", "quantities": [{"quantity": "the level +2/+1, in eV over the valence edge of GaN", "methods_and_checks": ["Plane-wave PAW DFT, with waves that fade out about a cutoff of 510 eV and end at 561, the one k-point (¼, ¼, ¼) and 0.01 eV of Gaussian smearing. The meta-GGA r²SCAN and the screened hybrid HSE06 each relaxed all the atoms, at a fixed lattice. Each cell is a periodic stack of 200 to 350 atoms or so, and a charge's images are corrected for in a model of layered dielectrics. Each charge has the lowest form that a search found near that site with the charge kept at the defect. Where a level lies outside the stack's gap, one of its charges is only metastable, and may lie several eV over a form that gives its carrier to the bands. A layer's band edges are calculated apart, in the same functional on a k-mesh, and lined up by the potential at its inner atoms. They are the bulk material's, and lack a thin layer's confinement, though a monolayer's are those of the lone sheet. A crystal's have r²SCAN's shift from spin–orbit coupling, which nothing else has, and a glass's lie in the tails of its bands. Against 10 measured levels of dangling bonds at Si and SiC under SiO₂, HSE06 was 0.58 eV off on average (28% of the gap). That failed our check, as it did no better between like cases than predicting no change. On Si its +1/0 levels were on average 0.31 eV too low (28%), and its 0/−1 levels 0.13 eV too high (12%). On SiC those of a C adatom over a second-layer C, which may not be the measured centre, were 2.01 eV too high (62%). On the hollow site, which was tried afterwards, its +1/0 level was 0.43 eV too low (13%), and its 0/−1 level 0.92 eV too high (28%). Against 46 measured levels of main-group defects in bulk crystals, placed in the middle of such stacks' channels, HSE06 gave a value for 43, and was 0.13 eV off on average (7% of the gap). That missed our marks, but beat predicting no change between like cases. Against 24 measured levels of transition metals placed likewise, HSE06 was 0.18 eV off on average (13% of the gap). That passed our check. Against 9 measured levels in insulators, which are less surely assigned, HSE06 gave a value for 7, and was 0.54 eV off on average (8% of the insulator's calculated gap), mostly too low. That missed our marks, but beat predicting no change between like cases. Against 36 measured valence offsets at insulators, HSE06 was 0.73 eV off on average (36% of their size), mostly too low. That missed our marks, but beat predicting no change between like cases. HSE06's isotropic hyperfine couplings were a median of 22% from 9 measured ones. That missed our marks, but beat predicting no change between like cases. On Al₂O₃ on GaN(0001): The disorder of so small a cell leaves a built-in field of about 0.9 V/nm in the film, in HSE06, which shifts its levels with depth. The Al₂O₃ has partly ordered, following the crystal, with its O in five planes, so it is no true glass, though its band edges are taken as the glass's. No vacancy was annealed. An ionic glass can close up around an ionised one, so charge +2 may reach lower forms, which would raise its levels. In two bulk cells of amorphous IGZO, anneals gained 0.5 to 0.9 eV, though much of that may have been the glass's own ageing."], "members": [{"member": "4.7 Å into the amorphous Al₂O₃ from interface 2, the N face, (000-1), of GaN under Al₂O₃ (at O263, which was bonded to three Al)", "HSE06": 2.67, "HISS": 3.19, "TASK": 2.26, "r²SCAN": 1.96}, {"member": "3.8 Å into the amorphous Al₂O₃ from interface 2, the N face, (000-1), of GaN under Al₂O₃ (at O237, which was bonded to four Al)", "note": "In HSE06 these two charges are never the lowest together. A cell of twice the area moves HSE06's energy of charge +2 by -0.17 eV, so the values aren't converged to better than that.", "HSE06": 3.59, "HISS": 4.07, "TASK": 3.52, "r²SCAN": 2.97}, {"member": "3.2 Å into the amorphous Al₂O₃ from interface 2, the N face, (000-1), of GaN under Al₂O₃ (at O265, which was bonded to three Al)", "note": "In HSE06 these atoms have left their sites in the clean stack, by up to 2.0 Å: in charge +2, O185. The energies and levels of such a charge include that rearrangement. A cell of twice the area moves HSE06's energy of charge +2 by +0.24 eV, so the values aren't converged to better than that. In a cell of twice the area, charge +2 relaxed to other bonds, which is part of its change there. ", "HSE06": 2.66, "HISS": 3.15, "TASK": 2.2, "r²SCAN": 1.97}, {"member": "2.9 Å into the amorphous Al₂O₃ from interface 2, the N face, (000-1), of GaN under Al₂O₃ (at O184, which was bonded to three Al)", "note": "In HSE06 these two charges are never the lowest together. In HSE06 these atoms have left their sites in the clean stack, by up to 2.4 Å: in charge +2, Al236. The energies and levels of such a charge include that rearrangement.", "HSE06": 2.02, "HISS": 2.41, "TASK": 1.45, "r²SCAN": 1.3}, {"member": "1.7 Å into the amorphous Al₂O₃ from interface 2, the N face, (000-1), of GaN under Al₂O₃ (at O254, which was bonded to three Al)", "note": "In HSE06 these two charges are never the lowest together. In HSE06's charge 0 a neighbouring H has moved into the vacant site and left its own, which makes another defect. So a level between such a charge and another joins two different defects. In HSE06's charge 0 one of the stack's own H atoms has left its bond (N1–H166), which makes another defect. Its energy and levels include that reaction.", "HSE06": 2.66, "HISS": 3.06, "TASK": 2.57, "r²SCAN": 2.06}, {"member": "1.1 Å into the amorphous Al₂O₃ from interface 2, the N face, (000-1), of GaN under Al₂O₃ (at O187, which was bonded to three Al)", "note": "In r²SCAN charge +2 lies 1.06 eV lower, by its relaxation alone, once the defect has moved to a site nearby, which isn't counted here. In HSE06's charge 0, −1 and −2 a neighbouring N has moved into the vacant site and left its own, which makes another defect. So a level between such a charge and another joins two different defects. In charge +2 the atoms ended in different forms in HSE06 and r²SCAN, so part of their difference is one of structure. A cell of twice the area moves HSE06's energy of charge −2 by +0.16 eV, so the values aren't converged to better than that.", "HSE06": 1.23, "HISS": 1.68, "TASK": 0.59}]}, {"quantity": "the level +1/0, in eV over the valence edge of GaN", "methods_and_checks": ["Plane-wave PAW DFT, with waves that fade out about a cutoff of 510 eV and end at 561, the one k-point (¼, ¼, ¼) and 0.01 eV of Gaussian smearing. The meta-GGA r²SCAN and the screened hybrid HSE06 each relaxed all the atoms, at a fixed lattice. Each cell is a periodic stack of 200 to 350 atoms or so, and a charge's images are corrected for in a model of layered dielectrics. Each charge has the lowest form that a search found near that site with the charge kept at the defect. Where a level lies outside the stack's gap, one of its charges is only metastable, and may lie several eV over a form that gives its carrier to the bands. A layer's band edges are calculated apart, in the same functional on a k-mesh, and lined up by the potential at its inner atoms. They are the bulk material's, and lack a thin layer's confinement, though a monolayer's are those of the lone sheet. A crystal's have r²SCAN's shift from spin–orbit coupling, which nothing else has, and a glass's lie in the tails of its bands. Against 10 measured levels of dangling bonds at Si and SiC under SiO₂, HSE06 was 0.58 eV off on average (28% of the gap). That failed our check, as it did no better between like cases than predicting no change. On Si its +1/0 levels were on average 0.31 eV too low (28%), and its 0/−1 levels 0.13 eV too high (12%). On SiC those of a C adatom over a second-layer C, which may not be the measured centre, were 2.01 eV too high (62%). On the hollow site, which was tried afterwards, its +1/0 level was 0.43 eV too low (13%), and its 0/−1 level 0.92 eV too high (28%). Against 46 measured levels of main-group defects in bulk crystals, placed in the middle of such stacks' channels, HSE06 gave a value for 43, and was 0.13 eV off on average (7% of the gap). That missed our marks, but beat predicting no change between like cases. Against 24 measured levels of transition metals placed likewise, HSE06 was 0.18 eV off on average (13% of the gap). That passed our check. Against 9 measured levels in insulators, which are less surely assigned, HSE06 gave a value for 7, and was 0.54 eV off on average (8% of the insulator's calculated gap), mostly too low. That missed our marks, but beat predicting no change between like cases. Against 36 measured valence offsets at insulators, HSE06 was 0.73 eV off on average (36% of their size), mostly too low. That missed our marks, but beat predicting no change between like cases. HSE06's isotropic hyperfine couplings were a median of 22% from 9 measured ones. That missed our marks, but beat predicting no change between like cases. On Al₂O₃ on GaN(0001): The disorder of so small a cell leaves a built-in field of about 0.9 V/nm in the film, in HSE06, which shifts its levels with depth. The Al₂O₃ has partly ordered, following the crystal, with its O in five planes, so it is no true glass, though its band edges are taken as the glass's. No vacancy was annealed. An ionic glass can close up around an ionised one, so charge +2 may reach lower forms, which would raise its levels. In two bulk cells of amorphous IGZO, anneals gained 0.5 to 0.9 eV, though much of that may have been the glass's own ageing."], "members": [{"member": "4.7 Å into the amorphous Al₂O₃ from interface 2, the N face, (000-1), of GaN under Al₂O₃ (at O263, which was bonded to three Al)", "HSE06": 2.92, "HISS": 3.48, "TASK": 2.62, "r²SCAN": 2.37}, {"member": "3.8 Å into the amorphous Al₂O₃ from interface 2, the N face, (000-1), of GaN under Al₂O₃ (at O237, which was bonded to four Al)", "note": "In HSE06 these two charges are never the lowest together. A cell of twice the area moves HSE06's energy of charge +2 by -0.17 eV, so the values aren't converged to better than that.", "HSE06": 3.16, "HISS": 3.76, "TASK": 2.81, "r²SCAN": 2.6}, {"member": "3.2 Å into the amorphous Al₂O₃ from interface 2, the N face, (000-1), of GaN under Al₂O₃ (at O265, which was bonded to three Al)", "note": "In HSE06 these atoms have left their sites in the clean stack, by up to 2.0 Å: in charge +2, O185. The energies and levels of such a charge include that rearrangement. A cell of twice the area moves HSE06's energy of charge +2 by +0.24 eV, so the values aren't converged to better than that. In a cell of twice the area, charge +2 relaxed to other bonds, which is part of its change there. ", "HSE06": 3.13, "HISS": 3.7, "TASK": 2.94, "r²SCAN": 2.61}, {"member": "2.9 Å into the amorphous Al₂O₃ from interface 2, the N face, (000-1), of GaN under Al₂O₃ (at O184, which was bonded to three Al)", "note": "In HSE06 these two charges are never the lowest together. In HSE06 these atoms have left their sites in the clean stack, by up to 2.4 Å: in charge +2, Al236. The energies and levels of such a charge include that rearrangement.", "HSE06": 1.3, "HISS": 1.74, "TASK": 1.05, "r²SCAN": 0.84}, {"member": "1.7 Å into the amorphous Al₂O₃ from interface 2, the N face, (000-1), of GaN under Al₂O₃ (at O254, which was bonded to three Al)", "note": "In HSE06 these two charges are never the lowest together. In HSE06's charge 0 a neighbouring H has moved into the vacant site and left its own, which makes another defect. So a level between such a charge and another joins two different defects. In HSE06's charge 0 one of the stack's own H atoms has left its bond (N1–H166), which makes another defect. Its energy and levels include that reaction.", "HSE06": 1.93, "HISS": 2.26, "TASK": 1.04, "r²SCAN": 1.28}, {"member": "1.1 Å into the amorphous Al₂O₃ from interface 2, the N face, (000-1), of GaN under Al₂O₃ (at O187, which was bonded to three Al)", "note": "In r²SCAN charge +2 lies 1.06 eV lower, by its relaxation alone, once the defect has moved to a site nearby, which isn't counted here. In HSE06's charge 0, −1 and −2 a neighbouring N has moved into the vacant site and left its own, which makes another defect. So a level between such a charge and another joins two different defects. In charge +2 the atoms ended in different forms in HSE06 and r²SCAN, so part of their difference is one of structure. A cell of twice the area moves HSE06's energy of charge −2 by +0.16 eV, so the values aren't converged to better than that.", "HSE06": 1.43, "HISS": 1.74, "TASK": 0.64, "r²SCAN": 0.77}], "agreement": {"margin": 0.05, "HISS against HSE06": {"on_each_member's_sign": {"agree": 6, "disagree": 0}, "on_each_pair's_order": {"agree": 13, "disagree": 0, "too_close_to_tell": 2}, "mean_difference": 0.468, "mean_absolute_difference_as_percent_of_the_mean_size": 20.3, "mean_absolute_difference_in_changes_between_members_as_percent_of_their_mean_size": 14.9}, "TASK against HSE06": {"on_each_member's_sign": {"agree": 6, "disagree": 0}, "on_each_pair's_order": {"agree": 12, "disagree": 1, "too_close_to_tell": 2}, "mean_difference": -0.462, "mean_absolute_difference_as_percent_of_the_mean_size": 20.0, "mean_absolute_difference_in_changes_between_members_as_percent_of_their_mean_size": 33.6}, "r²SCAN against HSE06": {"on_each_member's_sign": {"agree": 6, "disagree": 0}, "on_each_pair's_order": {"agree": 13, "disagree": 1, "too_close_to_tell": 1}, "mean_difference": -0.567, "mean_absolute_difference_as_percent_of_the_mean_size": 24.5, "mean_absolute_difference_in_changes_between_members_as_percent_of_their_mean_size": 9.1}}}, {"quantity": "the formation energy of charge +2, in eV, with atoms exchanged with their elements and the Fermi level at the valence edge of GaN"}, {"quantity": "the formation energy of charge +1, in eV, with atoms exchanged with their elements and the Fermi level at the valence edge of GaN"}, {"quantity": "the formation energy of charge 0, in eV, with atoms exchanged with their elements"}, {"quantity": "the level +2/0, in eV over the valence edge of GaN", "methods_and_checks": ["Plane-wave PAW DFT, with waves that fade out about a cutoff of 510 eV and end at 561, the one k-point (¼, ¼, ¼) and 0.01 eV of Gaussian smearing. The meta-GGA r²SCAN and the screened hybrid HSE06 each relaxed all the atoms, at a fixed lattice. Each cell is a periodic stack of 200 to 350 atoms or so, and a charge's images are corrected for in a model of layered dielectrics. Each charge has the lowest form that a search found near that site with the charge kept at the defect. Where a level lies outside the stack's gap, one of its charges is only metastable, and may lie several eV over a form that gives its carrier to the bands. A layer's band edges are calculated apart, in the same functional on a k-mesh, and lined up by the potential at its inner atoms. They are the bulk material's, and lack a thin layer's confinement, though a monolayer's are those of the lone sheet. A crystal's have r²SCAN's shift from spin–orbit coupling, which nothing else has, and a glass's lie in the tails of its bands. Against 10 measured levels of dangling bonds at Si and SiC under SiO₂, HSE06 was 0.58 eV off on average (28% of the gap). That failed our check, as it did no better between like cases than predicting no change. On Si its +1/0 levels were on average 0.31 eV too low (28%), and its 0/−1 levels 0.13 eV too high (12%). On SiC those of a C adatom over a second-layer C, which may not be the measured centre, were 2.01 eV too high (62%). On the hollow site, which was tried afterwards, its +1/0 level was 0.43 eV too low (13%), and its 0/−1 level 0.92 eV too high (28%). Against 46 measured levels of main-group defects in bulk crystals, placed in the middle of such stacks' channels, HSE06 gave a value for 43, and was 0.13 eV off on average (7% of the gap). That missed our marks, but beat predicting no change between like cases. Against 24 measured levels of transition metals placed likewise, HSE06 was 0.18 eV off on average (13% of the gap). That passed our check. Against 9 measured levels in insulators, which are less surely assigned, HSE06 gave a value for 7, and was 0.54 eV off on average (8% of the insulator's calculated gap), mostly too low. That missed our marks, but beat predicting no change between like cases. Against 36 measured valence offsets at insulators, HSE06 was 0.73 eV off on average (36% of their size), mostly too low. That missed our marks, but beat predicting no change between like cases. HSE06's isotropic hyperfine couplings were a median of 22% from 9 measured ones. That missed our marks, but beat predicting no change between like cases. On Al₂O₃ on GaN(0001): The disorder of so small a cell leaves a built-in field of about 0.9 V/nm in the film, in HSE06, which shifts its levels with depth. The Al₂O₃ has partly ordered, following the crystal, with its O in five planes, so it is no true glass, though its band edges are taken as the glass's. No vacancy was annealed. An ionic glass can close up around an ionised one, so charge +2 may reach lower forms, which would raise its levels. In two bulk cells of amorphous IGZO, anneals gained 0.5 to 0.9 eV, though much of that may have been the glass's own ageing."], "members": [{"member": "3.8 Å into the amorphous Al₂O₃ from interface 2, the N face, (000-1), of GaN under Al₂O₃ (at O237, which was bonded to four Al)", "note": "A cell of twice the area moves HSE06's energy of charge +2 by -0.17 eV, so the values aren't converged to better than that.", "HSE06": 3.38, "HISS": 3.92, "TASK": 3.17, "r²SCAN": 2.79}, {"member": "2.9 Å into the amorphous Al₂O₃ from interface 2, the N face, (000-1), of GaN under Al₂O₃ (at O184, which was bonded to three Al)", "note": "In HSE06 these atoms have left their sites in the clean stack, by up to 2.4 Å: in charge +2, Al236. The energies and levels of such a charge include that rearrangement.", "HSE06": 1.66, "HISS": 2.08, "TASK": 1.25, "r²SCAN": 1.07}, {"member": "1.7 Å into the amorphous Al₂O₃ from interface 2, the N face, (000-1), of GaN under Al₂O₃ (at O254, which was bonded to three Al)", "note": "In HSE06's charge 0 a neighbouring H has moved into the vacant site and left its own, which makes another defect. So a level between such a charge and another joins two different defects. In HSE06's charge 0 one of the stack's own H atoms has left its bond (N1–H166), which makes another defect. Its energy and levels include that reaction.", "HSE06": 2.3, "HISS": 2.66, "TASK": 1.81, "r²SCAN": 1.67}], "agreement": {"margin": 0.05, "HISS against HSE06": {"on_each_member's_sign": {"agree": 3, "disagree": 0}, "on_each_pair's_order": {"agree": 3, "disagree": 0}, "mean_difference": 0.44, "mean_absolute_difference_as_percent_of_the_mean_size": 18.0, "mean_absolute_difference_in_changes_between_members_as_percent_of_their_mean_size": 10.5}, "TASK against HSE06": {"on_each_member's_sign": {"agree": 3, "disagree": 0}, "on_each_pair's_order": {"agree": 3, "disagree": 0}, "mean_difference": -0.37, "mean_absolute_difference_as_percent_of_the_mean_size": 15.1, "mean_absolute_difference_in_changes_between_members_as_percent_of_their_mean_size": 16.3}, "r²SCAN against HSE06": {"on_each_member's_sign": {"agree": 3, "disagree": 0}, "on_each_pair's_order": {"agree": 3, "disagree": 0}, "mean_difference": -0.603, "mean_absolute_difference_as_percent_of_the_mean_size": 24.7, "mean_absolute_difference_in_changes_between_members_as_percent_of_their_mean_size": 2.3}}}]}